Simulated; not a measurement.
{"formula": "Ba5P2OS", "space_group": "Cmc2_1", "property": "orbital make-up of the electronic states", "method": {"name": "r²SCAN+rVV10, with Löwdin's projections of the states", "program": "our DFT code", "known_error": "In our tests on 61 crystals, our DFT code and VASP agreed within 0.05 eV on a centre and 1 point on a share nine times in ten, but another choice of orbitals often changes a share by 10 to 60% of itself, and typically moves a centre by 0.1 eV, or by 0.3 for an early metal's d and 0.7 for a metal's p."}, "notes": ["Our DFT code projects the states on free atoms' orbitals, made orthogonal by Löwdin's method, and our own script averages over energy, so counts and shares are approximate.", "A shell's centre is the mean energy of the middle 80% of its filled states, over all its element's atoms, and its marks are the means around their 10% and 90% points. Its count includes its share of the bonds, so a formally empty shell has one too.", "What a shell has below the lowest energy that is counted, as in the 2s bands of N, O and F, is left out, so its count can be short.", "Energies are from the valence-band top, and states are counted down to −12 eV, or −17 for Ba 5p. A shell may have gaps between its marks, so its centre is a mean and needn't be a level. Weight in a distant band can pull a mark far out, and the centre too.", "The shares of the highest filled and the lowest empty state are means over any states that are degenerate with them. Those within 0.3 eV can differ, since a flatter band nearby can outweigh that state.", "The rest of the states lies in shells that aren't named, such as most elements' outer s, or in no orbital, as between the atoms. Most metals' empty p shells aren't projected on, so their neighbours' counts and shares take in part of that weight.", "The empty d shell of Ba is projected on for the shares, and not for the counts.", "The d shell of Ba is wide enough to take in part of the neighbours' states, so its weight in the filled states can be too high.", "These states are calculated without spin–orbit coupling, which would split Ba 5p."], "caution": "The crystal's structure or ground state is in some doubt; see the notes after the results.", "structure": {"cell": {"a": 4.618, "b": 18.741, "c": 12.985}, "sites": [["Ba", "4a", 0, 0.0063, 0], ["Ba", "4a", 0, 0.1347, 0.2245], ["Ba", "4a", 0, 0.1723, 0.5819], ["Ba", "4a", 0, 0.2116, 0.9023], ["Ba", "4a", 0, 0.4626, 0.2554], ["P", "4a", 0, 0.3711, 0.5361], ["P", "4a", 0, 0.3881, 0.9124], ["O", "4a", 0, 0.041, 0.6771], ["S", "4a", 0, 0.2964, 0.2358]], "relaxed_in": "r²SCAN+rVV10", "starting_structure": "a calculated one from the Alexandria database"}, "values": {"filled_shells": {"Ba 5p": {"electrons_per_atom": 5.9, "centre_eV": -13.21, "lower_mark_eV": -13.8, "upper_mark_eV": -12.4}, "P 3p": {"electrons_per_atom": 4.9, "centre_eV": -0.93, "lower_mark_eV": -1.5, "upper_mark_eV": -0.5}, "O 2p": {"electrons_per_atom": 5.2, "centre_eV": -3.01, "lower_mark_eV": -3.4, "upper_mark_eV": -2.6}, "S 3p": {"electrons_per_atom": 5.3, "centre_eV": -2.78, "lower_mark_eV": -3.1, "upper_mark_eV": -2.3}}, "shares_within_0.3_eV_of_the_valence_band_top_percent": {"P 3p": 79, "Ba 5d": 14, "S 3p": 2, "the rest": 5}, "shares_within_0.3_eV_of_the_conduction_band_bottom_percent": {"Ba 5d": 91, "P 3p": 4, "S 3p": 1, "O 2p": 1, "the rest": 4}, "shares_of_the_highest_filled_state_percent": {"P 3p": 87, "Ba 5d": 5, "S 3p": 3, "the rest": 5}, "shares_of_the_lowest_empty_state_percent": {"Ba 5d": 95, "O 2p": 1, "the rest": 4}}, "ground_state": {"method": "r²SCAN+rVV10", "program": "our DFT code", "energy_above_hull_meV_per_atom": 49, "magnetic_order": "none"}, "notes_on_the_results": {"notes": ["The highest energy at which Ba 5p holds most of the states is −12.05 eV, and the next band begins 0.25 eV above that.", "The remaining notes are on the crystal's structure and ground state.", "At its size, the gap in r²SCAN+rVV10 is typically 20 to 40% too narrow, by our tests, and can be under half the real one."]}, "run_times": {"this_property": ["Our DFT code, r²SCAN+rVV10 single point with density of states, 2 runs (18 atoms, 147 k-points, 845-point k-mesh for the density of states): 2.9 to 3.1 min each on 16 vCPUs (AMD EPYC).", "Of these, the runs added for the analysis of the shells (methods run: r²SCAN+rVV10) used 49 vCPU-minutes.", "Of these, the runs added for the analysis of the band edges (methods run: r²SCAN+rVV10) used 46 vCPU-minutes.", "A calculation may also rest on runs that weren't added for it."]}}